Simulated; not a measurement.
{"formula": "MoSeS", "space_group": "R3m", "property": "point defect", "of": {"defect": "N on Se's site"}, "method": {"name": "HSE06 supercell at one k-point, with the atoms held where r²SCAN+rVV10 left them after a search in PBEsol, and corrected for its size", "program": "VASP 6.6.1, with our DFT code for the band gap and the permittivities, our DFT code for the step to the valence-band top, and pydefect 0.10.1 for the correction", "known_error": "Only two deep acceptors' levels were checked, which were 0.06 and 0.13 eV deeper than measured. Any check of this hybrid's levels against measurement, here or in the notes, used r²SCAN's step from the supercell's highest filled level to the valence-band top. None was repeated with the hybrid's own step, which is used here. That step is calculated in our DFT code, and is taken to be the same in VASP."}, "notes": ["Charges from +1 to −1 were calculated, in a supercell of 48 atoms whose images lie 9.8 Å apart. There, at one mean-value k-point, away from Γ, VASP relaxed six defect structures with PBEsol, and then, with r²SCAN+rVV10, the best at each charge that the defect held. A relaxation stops, often at its first step in the second functional, once it is predicted to gain under 4 meV more in the first or 8 meV in the second, and that gain is counted. One that runs out of steps may have up to 50 meV left. The size correction (after Kumagai and Oba) uses a static permittivity of 6.6 to 16.0 by axis.", "Only the nearest neighbours are listed, so longer bonds may be left out."], "caution": "Some of these results are doubtful; see the notes after them.", "values": {"host_band_gap_eV": 1.37, "stable_charges": [0, -1], "transition_levels": [{"charges": "0/-1", "above_valence_band_eV": null, "below_conduction_band_eV": null}]}, "structure": {"cell": {"a": 3.24, "c": 19.014}, "sites": [["Mo", "3a", 0, 0, 0], ["Se", "3a", 0, 0, 0.4223], ["S", "3a", 0, 0, 0.2534]], "relaxed_in": "r²SCAN+rVV10", "starting_structure": "a calculated one from the Open Quantum Materials Database"}, "ground_state": {"method": "r²SCAN+rVV10", "program": "our DFT code", "energy_above_hull_meV_per_atom": 7, "magnetic_order": "none"}, "notes_on_the_results": {"notes": ["VASP then ran HSE06 on three of the defect's structures and on the perfect cell, with the atoms held. Those are the states that were stable in r²SCAN or might become so, and the hybrid hasn't tested any other charge. The valence-band top is the perfect cell's highest level, moved by HSE06's own step from its k-point to the true top, and the gap of 1.4 eV is HSE06's by our DFT code. The step from the perfect cell's highest filled level to the valence-band top is 0.53 eV, by two HSE06 runs in our DFT code on r²SCAN+rVV10's structures: the perfect supercell at its one k-point, and the crystal's own cell on a k-mesh. Having only one k-point shifts that level, usually downwards through the exact exchange, and counting the step from it cancels that error.", "A carrier is widely spread in the hybrid. In so small a cell its exchange with itself and the size correction then make its level too deep, so that isn't settled. In our tests such acceptors came out 0.15 to 0.35 eV deeper than measured.", "As the Fermi level rises through the gap, the defect's charge goes from 0 to −1. (0/−1) isn't settled, and came out 0.22 eV above the valence-band top and 1.15 eV below the conduction-band bottom. No positive state was found to be stable in the gap (though the crossing (+1/0) lies only 0.23 eV inside the valence band).", "At a charge of −1, it has 3 Mo at 2.01 Å, where Se had 3 Mo at 2.52 Å, and lies 0.7 Å off the site. At a charge of 0, with one unpaired electron, it has 3 Mo at 2.00 Å, where Se had 3 Mo at 2.52 Å, and lies 0.8 Å off the site.", "At a charge of 0 a carrier has a wide orbital, which in so small a cell gains up to 0.14 eV too much by exchange with itself, so it may be bound that much less.", "The remaining notes are on the crystal's structure and ground state.", "At its size, the gap in r²SCAN+rVV10 is typically 20 to 40% too narrow, by our tests, and can be under half the real one."]}, "run_times": {"this_property": ["Our DFT code, r²SCAN single point, 2 runs (3 atoms): 4 s (196 k-points) and 4 s (722 k-points) on 4 vCPUs (AMD EPYC).", "Our DFT code, r²SCAN single point with band energies, 3 runs (3 atoms): from 3 s (196 k-points, bands at 37 k-points) to 7 s (432 k-points, bands at 4 k-points) on 4 vCPUs (AMD EPYC), summing to 15 s.", "Our DFT code, HSE06 single point with band energies (3 atoms, 432 k-points, bands at 3 k-points): 31 s on 16 vCPUs (AMD EPYC).", "Our DFT code, r²SCAN DFPT Γ-point phonons, permittivity and Born charges with their ground state (3 atoms, 338 k-points, further k-points of its own for the field's response): 37 s on 4 vCPUs (AMD EPYC).", "pydefect, finite-size charge corrections, 8 runs: 2 to 3 s each on 4 vCPUs (AMD EPYC), summing to 17 s.", "Our DFT code, HSE06 single point of the perfect supercell for the step to the valence-band top (48 atoms, 1 k-point): 23 s on 16 vCPUs (Intel Xeon).", "Our DFT code, HSE06 single point with band edges for the step to the valence-band top (3 atoms, 324 k-points): 22 s on 16 vCPUs (Intel Xeon).", "Its runs, timed or not, include those on the perfect crystal, and the semilocal search for the defect's structures."]}}